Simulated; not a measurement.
{"formula": "Y4AlN3", "space_group": "P6_3/mmc", "property": "optical response and colour of a metal", "method": {"name": "r²SCAN", "program": "dft", "known_error": "In our tests on 21 metals, its reflectance near 633 nm missed the measured one by 4 percentage points in the median, but by 19 to 28 in copper, TiN and AuAl₂, and in an earlier test by 38 in VN."}, "notes": ["The spectrum is that of independent particles, without local fields or spin–orbit coupling. The free electrons' damping isn't calculated, but taken as 0.1 eV. The transitions between bands are smeared by 0.1 eV, and their lifetimes, which would smooth peaks and dips, are left out.", "A reflectance is a flat surface's at normal incidence, and the colour is that of its mirror reflection in daylight. They and ε are means over polarisations. The film is free-standing and has that mean ε, and the sunlight is AM1.5G. The sphere is far smaller than the wavelength, and a value for a range is a mean over photon energy.", "The lowest plasmon is taken as the first energy at which ε₁ rises through zero with an ε₂ under 2, or under 5 if that zero is sharp. The strongest peak of energy loss can lie far higher. Over 8 eV ε₁ often grazes zero, so the plasmon can be many eV wide, and another zero could have counted. Its energy hasn't been tested against measurement."], "structure": {"cell": {"a": 3.478, "c": 26.678}, "sites": [["Y", "4e", 0, 0, 0.1555], ["Y", "4f", "1/3", "2/3", 0.0517], ["Al", "2c", "1/3", "2/3", 0.25], ["N", "2a", 0, 0, 0], ["N", "4f", "1/3", "2/3", 0.6078]], "relaxed_in": "r²SCAN", "starting_structure": "a calculated one from the Open Quantum Materials Database"}, "values": {"unscreened_plasma_energy_of_free_electrons_eV": 3.44, "least_unscreened_plasma_energy_over_polarisations_eV": 0.98, "polarisation_of_plasmon_and_onset": "across c", "lowest_plasmon_eV": 12.98, "interband_onset_eV": null, "reflectance_percent": {"450 nm": 27, "550 nm": 28, "633 nm": 33, "650 nm": 34}, "permittivity_at_633_nm": {"ε1": 1.1, "ε2": 5.9}, "interband_ε2": {"0.5 eV": 8.2, "0.75 eV": 11, "1 eV": 25, "1.25 eV": 18, "1.5 eV": 9.5, "2 eV": 5.7, "3 eV": 5.7, "5 eV": 5.2}, "colour_CIELAB": {"L*": 61, "a*": 4, "b*": 2, "C*": 5}, "sunlight_absorbed_by_an_opaque_piece_percent": 56, "daylight_through_a_10_nm_film_percent": 56, "width_of_hyperbolic_range_eV": 0.42, "absorption_of_a_small_sphere_in_water_um2_per_um3": {"400 to 700 nm": 23, "700 to 1350 nm": 12}, "mean_interband_ε2_from_800_to_2500_nm": 15}, "ground_state": {"method": "r²SCAN", "program": "dft", "energy_above_hull_meV_per_atom": 86, "magnetic_order": "none"}, "notes_on_the_results": {"notes": ["The free electrons' plasma energy is 3.44 eV (4.2 across c and 1.0 along c). The plasmon is given for light polarised across c, where the crystal conducts best. That polarisation's ε₁ first rises through zero at 0.87 eV, but with an ε₂ of 21 that is too damped to count as a plasmon. The lowest zero that is sharp, or has little loss, is the plasmon at 12.98 eV.", "Up to 8 eV, the mean ε₂ of the transitions between bands has local peaks of 24 at 1.0 eV and 6.5 at 4.5 eV. For light polarised across c, the ε₂ of the transitions between bands is already over 1 at 0.3 eV, the lowest energy that is looked at, so no onset is given. A clear window, in which it stays under 1 just above the plasmon, is looked for only where the plasmon lies under 5 eV.", "At 633 nm, by axis, ε is −0.61 + 5.9i across c and 4.6 + 5.9i along c. Depending on the polarisation, it reflects 36% across c and 26% along c, a contrast of 9 points by the unrounded values.", "Between 0.5 and 5 eV, a small sphere of it in water absorbs with its most prominent peak at 1.78 eV, where its cross-section for each volume is 24 μm² per μm³ and ε is −2.4 + 6.4i for the polarisation that absorbs most. By 5 eV that cross-section has risen further, to 40. The sphere's plasmon needs ε₁ near −3.5 and a small ε₂.", "From 0.3 eV, the lowest energy that is looked at, to 0.72 eV the crystal is hyperbolic: ε₁ is negative for one polarisation and positive for another, and in both larger in size than ε₂. The loss matters least at 0.44 eV, where ε is −71 + 29i across c and 23 + 7.4i along c. Its upper end is set by the negative ε₁, and just beyond it ε is −13 + 13i across c."]}, "run_times": {"this_property": ["r²SCAN single point with independent-particle optics (16 atoms, 294 k-points, 123 empty bands): 35 min on 4 vCPUs (AMD EPYC)."]}}